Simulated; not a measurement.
{"formula": "SrMgAg2Al", "space_group": "I-4m2", "property": "optical response and colour of a metal", "method": {"name": "r²SCAN", "program": "dft", "known_error": "In our tests on 21 metals, its reflectance near 633 nm missed the measured one by 4 percentage points in the median, but by 19 to 28 in copper, TiN and AuAl₂, and in an earlier test by 38 in VN."}, "notes": ["The spectrum is that of independent particles, without local fields or spin–orbit coupling. The free electrons' damping isn't calculated, but taken as 0.1 eV. The transitions between bands are smeared by 0.1 eV, and their lifetimes, which would smooth peaks and dips, are left out.", "A reflectance is a flat surface's at normal incidence, and the colour is that of its mirror reflection in daylight. They and ε are means over polarisations. The film is free-standing and has that mean ε, and the sunlight is AM1.5G. The sphere is far smaller than the wavelength, and a value for a range is a mean over photon energy.", "r²SCAN puts the filled d bands of Ag too high, so any transitions from them begin too low, in a true metal by some tenths of an eV.", "The lowest plasmon is taken as the first energy at which ε₁ rises through zero with an ε₂ under 2, or under 5 if that zero is sharp. The strongest peak of energy loss can lie far higher. Over 8 eV ε₁ often grazes zero, so the plasmon can be many eV wide, and another zero could have counted. Its energy hasn't been tested against measurement."], "structure": {"cell": {"a": 4.433, "c": 11.892}, "sites": [["Sr", "2a", 0, 0, 0], ["Mg", "2c", 0, 0.5, 0.25], ["Ag", "4e", 0, 0, 0.3822], ["Al", "2d", 0, 0.5, 0.75]], "relaxed_in": "r²SCAN", "starting_structure": "a calculated one from the Alexandria database"}, "values": {"unscreened_plasma_energy_of_free_electrons_eV": 5.64, "least_unscreened_plasma_energy_over_polarisations_eV": 4.47, "polarisation_of_plasmon_and_onset": "across c", "lowest_plasmon_eV": 8.57, "interband_onset_eV": null, "reflectance_percent": {"450 nm": 64, "550 nm": 78, "633 nm": 83, "650 nm": 82}, "permittivity_at_633_nm": {"ε1": -18, "ε2": 8.4}, "interband_ε2": {"0.5 eV": 70, "0.75 eV": 39, "1 eV": 39, "1.25 eV": 31, "1.5 eV": 22, "2 eV": 7.1, "3 eV": 5.4, "5 eV": 3.2}, "plasmonic_quality_−ε1/ε2_at_633_nm": 2.1, "colour_CIELAB": {"L*": 91, "a*": -1, "b*": 12, "C*": 12}, "sunlight_absorbed_by_an_opaque_piece_percent": 23, "daylight_through_a_10_nm_film_percent": 43, "width_of_hyperbolic_range_eV": 0.0, "absorption_of_a_small_sphere_in_water_um2_per_um3": {"400 to 700 nm": 30, "700 to 1350 nm": 2.8}, "mean_interband_ε2_from_800_to_2500_nm": 37}, "ground_state": {"method": "r²SCAN", "program": "dft", "energy_above_hull_meV_per_atom": 36, "magnetic_order": "none"}, "notes_on_the_results": {"notes": ["The free electrons' plasma energy is 5.64 eV (6.1 across c and 4.5 along c). The plasmon is given for light polarised across c, where the crystal conducts best. With the transitions between bands, the lowest plasmon lies at 8.57 eV, where that polarisation's ε₁ rises through zero and ε₂, with the free electrons' part, is 1.1.", "Up to 8 eV, the mean ε₂ of the transitions between bands has a local peak of 5.4 at 3.0 eV. For light polarised across c, the ε₂ of the transitions between bands is already over 1 at 0.3 eV, the lowest energy that is looked at, so no onset is given. A clear window, in which it stays under 1 just above the plasmon, is looked for only where the plasmon lies under 5 eV.", "Between 0.5 and 5 eV, a small sphere of it in water absorbs with its most prominent peak at 4.80 eV, where its cross-section for each volume is 111 μm² per μm³ and ε is −2.5 + 3.3i for the polarisation that absorbs most. The sphere's plasmon needs ε₁ near −3.5 and a small ε₂."]}, "run_times": {"this_property": ["r²SCAN single point with independent-particle optics (5 atoms, 512 k-points, 72 bands, k·p interpolation between the k-points): 53 s on 4 vCPUs (AMD EPYC)."]}}